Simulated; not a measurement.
{"formula": "TmNiAl", "space_group": "P-62m", "property": "electric field gradients and quadrupole couplings", "method": {"name": "r²SCAN", "program": "our DFT code", "known_error": "In our tests on 74 crystals, 83 quadrupole couplings of various elements lay typically 10% from the measured ones, and within 25% four times in five, though small ones can be far off."}, "notes": ["In our tests on five metals of lanthanides with 4f in the core, each relaxed in both codes, our DFT code's and VASP's gradients at atoms other than the lanthanide and Pt differed by up to a quarter, and small ones and their asymmetries by more.", "The remaining notes are on the crystal's structure and ground state.", "A real form can lie above another if it is made at high pressure or temperature. DFT can also misrank two forms, as r²SCAN puts rutile above anatase, and hcp Co above bcc.", "Tm is calculated as trivalent, with its 4f electrons held in the core, so their moment and levels are left out. Its PAW file is pslibrary's, regenerated with an added f projector that was set by agreement with VASP."], "caution": "Some of these results are doubtful; see the notes after them.", "values": {"sites": null}, "structure": {"cell": {"a": 6.908, "c": 3.761}, "sites": [["Tm", "3f", 0.4171, 0, 0], ["Ni", "1a", 0, 0, 0], ["Ni", "2d", "1/3", "2/3", 0.5], ["Al", "3g", 0.7627, 0, 0.5]], "relaxed_in": "r²SCAN", "starting_structure": "a calculated one from the Materials Project"}, "ground_state": {"method": "r²SCAN", "program": "our DFT code", "energy_above_hull_meV_per_atom": 9, "magnetic_order_without_4f_moments": "none"}, "notes_on_the_results": {"notes": ["The gradients are for atoms at rest. Vzz is the tensor's principal value of largest size, in 10²¹ V/m², and η its asymmetry. C_Q is the size of eQVzz/h, for ²⁷Al, which has spin 5/2 and Q = +146.6 mb (Stone, IAEA, INDC(NDS)-0833, 2021). A site's number counts its element's sites in the structure's order. None is given as a value, since a gradient at Al didn't settle.", "The gradient at Al didn't settle, since its Vzz of about +0.22 changes by 0.08 on a coarser mesh of k-points.", "Vzz at other sites: Tm −4.97, Ni1 +1.80, Ni2 +6.59. Vzz at Tm is unsure, since the 4f electrons are frozen as a round shell, which leaves out their own gradient.", "At another element's site that isn't called unsure, a coarser mesh of k-points may change the gradient by up to a quarter, or by 0.04 × 10²¹ V/m² where it is small.", "The remaining notes are on the crystal's structure and ground state.", "The crystal lies 9 meV per atom above another structure of this formula, one built by analogy with a form of TmNiGa, in space group Pnma."]}, "run_times": {"this_property": ["Our DFT code, r²SCAN single point with electric field gradients (9 atoms, 3,168 k-points): 25 s on 16 vCPUs (AMD EPYC).", "Our DFT code, r²SCAN single point with electric field gradients (9 atoms, 1,377 k-points): 47 s on 4 vCPUs (AMD EPYC).", "Together these used 9.8 vCPU-minutes."]}}